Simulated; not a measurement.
{"formula": "UO", "space_group": "R-3m", "property": "relaxed structure and ground state", "method": {"name": "RPBE", "program": "dft", "in_general": "The crystal is relaxed with density functional theory in a plane-wave PAW code, using RPBE, a GGA functional, with spin. DFT starts from a learned potential's guess (PET-MAD or PET-OMat) where that lies near the starting structure, and from the starting structure too where the guess goes far. A few collinear magnetic orders are tried wherever a moment survives, and the relaxation keeps the starting symmetry unless such an order lowers it. All this is at 0 K, for perfectly ordered crystals, without zero-point energy, spin–orbit coupling, a Hubbard U or long-range dispersion forces.", "caveats": ["The moments on uranium are the spins alone, without the orbital moment, which opposes the spin and is usually as large or larger. The real moments on uranium, and their order, may be quite different, and in many such metals they vanish.", "Spin–orbit coupling, which is left out, splits the 5f bands of uranium, and DFT can miss strong correlation in them, so the real states at the Fermi level may be quite different.", "The ground state's runs didn't search the filling of the open d or f shell, so a state of lower energy, perhaps with a gap, may have been missed.", "Rock-salt UO is known only with some C or N in place of O. This is the ideal pure compound."]}, "notes": ["The moments on uranium are the spins alone, without the orbital moment, which opposes the spin and is usually as large or larger. The real moments on uranium, and their order, may be quite different, and in many such metals they vanish.", "Uranium has no stable isotope, so this crystal is radioactive."], "structure": {"cell": {"a": 3.345, "c": 9.125}, "sites": [["U", "3a", 0, 0, 0], ["O", "3b", 0, 0, 0.5]], "relaxed_in": "RPBE", "starting_structure": "a calculated one from the Materials Project", "before_relaxation": {"space_group": "Fm-3m", "cell": {"a": 4.863}, "sites": [["U", "4a", 0, 0, 0], ["O", "4b", 0.5, 0.5, 0.5]]}}, "values": {"volume_Å3_per_atom": 14.73, "density_g_per_cm3": 14.31, "formation_energy_eV_per_atom": -2.088, "band_gap_eV": 0.0, "magnetic_order": "antiferromagnetic", "net_spin_moment_μB_per_formula_unit": 0.0, "largest_atomic_spin_moment_μB": 1.67}, "notes_on_the_results": {"notes": ["Relaxed UO: space group R-3m, 2 atoms in the primitive cell, 14.73 Å³ per atom, 14.31 g/cm³", "The crystal began in space group Fm-3m with 2 atoms in the primitive cell, and lost some of that symmetry.", "Neighbours: U has 6 O at 2.46 Å [UO₆ octahedron, angles 86 to 94°]. O has 6 U at 2.46 Å. The shortest U–U distance is 3.34 Å.", "Formation energy: −2.088 eV per atom, from α-U (space group Cmcm) and O₂ molecules.", "Magnetism: antiferromagnetic, with no net moment. Spins are parallel out to 3.34 Å, and opposed in all of the U–U pairs at 3.60 Å and in all at 4.92 Å. The spins form alternating (001) layers, 3.0 Å apart. In the usual cubic axes of the undistorted crystal, they are (111) layers. The pairs that O bridges at over 140° are U–O–U at 4.92 Å (180°), all opposed. The moments within atomic spheres, whose radii are about 0.4 of each atom's shortest bond and so grow with it, are U ±1.67 μB.", "This is the lowest state found from 15 collinear starts. On the structure relaxed from parallel spins, rougher runs with fewer k-points give the states these energies in meV per U, by the share of U–U pairs that are opposed: parallel, 0; 1/4 at 3.46 Å and half at 4.90 Å, +33; this order (half at 3.46 Å and all at 4.90 Å), +44; 1/3 at 3.46 Å and 1/3 at 4.90 Å, +46. With each relaxed and with the full k-points, this state lies 6.1 meV per U below parallel spins. The list leaves out further states, from +92 up.", "This order ends lower than in the list, after a relaxation that strains the crystal by up to 7.3%.", "Band gap (RPBE): none, so it is a metal. The density of states at the Fermi level, averaged over about 0.1 eV, is 1.37 per eV per atom. Spin–orbit coupling, which is left out, splits the 5f bands of uranium, and DFT can miss strong correlation in them, so the real states at the Fermi level may be quite different."]}, "run_times": {"this_calculation": ["The learned potential PET-OMat, first guess at the structure, which DFT may not use (2 atoms): 12 s on 4 vCPUs (AMD EPYC).", "RPBE single point, 24 runs: from 1 s (2 atoms, 7×7×7 k-mesh, spin-polarised) to 11 s (8 atoms, 256 k-points, spin-polarised, light settings) on 4 vCPUs, summing to 1.7 min.", "RPBE single point (8 atoms, 2,000 k-points, spin-polarised): 39 s on 16 vCPUs (Intel Xeon).", "RPBE relaxation, 5 runs (spin-polarised): from 13 s (2 atoms, 19×19×19 k-mesh, 4 steps) to 62 s (4 atoms, 864 k-points, 8 steps) on 4 vCPUs, summing to 2.3 min.", "RPBE relaxation, 3 runs (spin-polarised): from 20 s (8 atoms, 361 k-points, 4 steps) to 88 s (4 atoms, 4,000 k-points, 5 steps) on 16 vCPUs (Intel Xeon), summing to 2.6 min.", "RPBE single point with band energies (4 atoms, 4,000 k-points, bands at 396 k-points, spin-polarised): 19 s on 16 vCPUs (AMD EPYC).", "Together these used 73 vCPU-minutes."]}}